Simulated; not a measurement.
{"material": "amorphous Si₅₀B₄₀P₁₀ oxide", "nominal_atomic_percent": {"B": 14.04, "O": 64.91, "P": 3.51, "Si": 17.54}, "how_its_cells_were_made": "The learned potential PET-MAD-S 1.6 cooled 6 melts of about 101 atoms (starting temperature 4000 to 4500 K) at 110 to 120 K/ps, with its pressure corrected to DFT's, to 45% of their starting temperature, and then to 300 K in a few ps. VASP, in r²SCAN+rVV10 without spin, then relaxed each glass's atoms and volume at 0 K. Springs kept the hot anions from pairing. So fast a quench leaves more disorder than a real glass has, and the composition may really crystallise or unmix.", "cell": "Number 6 of 6. One cell's values scatter about the glass's.", "atoms_in_the_cell": {"B": 15, "O": 66, "P": 3, "Si": 18}, "structure": {"method": "A learned potential's quench, last relaxed in r²SCAN+rVV10 by our DFT code.", "cubic_cell_side_angstrom": 11.186, "positions_angstrom": {"B": [[6.35, 5.21, 8.17], [1.35, 4.08, 9.26], [2.85, 8.23, 4.32], [0.22, 8.28, 8.55], [4.99, 7.73, 3.45], [7.88, 10.15, 2.49], [7.64, 6.95, 9.06], [11.1, 5.4, 10.88], [9.33, 6.58, 0.94], [5.05, 9.77, 7.84], [1.39, 2.51, 1.47], [2.64, 9.02, 1.02], [9.31, 0.6, 10.45], [4.65, 9.76, 4.68], [10.2, 5.18, 3.77]], "O": [[5.14, 5.85, 8.06], [4.25, 10.84, 7.57], [7.12, 3.25, 4.88], [10.86, 0.84, 10.2], [8.9, 4.78, 3.62], [8.96, 1.46, 0.32], [8.34, 7.65, 10.04], [5.83, 6.98, 2.72], [3.16, 10.11, 1.6], [5.14, 10.93, 5.14], [8.13, 6.49, 1.52], [5.56, 1.9, 6.61], [7.68, 2.8, 2.3], [0.29, 2.48, 2.27], [2.6, 4.5, 9.82], [7.39, 9.03, 1.87], [0.49, 6.99, 8.45], [8.95, 9.46, 8.34], [0.41, 9.21, 7.61], [1.51, 8.05, 4.23], [3.13, 1.32, 5.92], [1.45, 2.55, 9.36], [10.48, 2.27, 8.16], [3.43, 7.92, 0.89], [0.83, 6.46, 11.1], [0.87, 2.03, 4.84], [6.37, 1.77, 0.31], [4.36, 3.08, 0.09], [7.91, 9.3, 5.91], [10.57, 6.49, 3.61], [9.88, 5.48, 0.34], [1.21, 4.55, 7.89], [5.64, 7.26, 10.98], [10.05, 7.81, 0.98], [3.36, 9.35, 4.94], [3.87, 5.57, 0.57], [3.44, 7.09, 9.76], [1.93, 1.3, 1.09], [0.17, 4.4, 10.06], [8.61, 0.84, 9.2], [8.15, 2.04, 6.89], [7.37, 7.53, 7.84], [6.4, 9.99, 7.92], [1.31, 8.99, 0.67], [2.79, 6.66, 7.26], [1.1, 10.79, 5.66], [9.97, 0.13, 6.89], [8.76, 10.07, 3.55], [7.45, 0.19, 2.1], [4.55, 8.49, 7.88], [4.42, 1.22, 1.77], [10.27, 8.5, 5.15], [4.32, 0.65, 10.48], [0.52, 6.35, 5.97], [1.05, 0.47, 8.16], [5.46, 8.94, 3.94], [7.27, 5.64, 9.13], [0.01, 4.31, 4.08], [2.54, 0.48, 3.53], [6.64, 4.17, 7.35], [1.99, 3.7, 1.12], [9.13, 10.34, 10.84], [9.53, 2.28, 4.07], [8.06, 7.58, 3.95], [3.7, 7.35, 3.71], [10.84, 8.61, 9.86]], "P": [[0.37, 1.56, 9.04], [4.84, 1.6, 0.27], [4.22, 6.96, 11.13]], "Si": [[4.04, 7.01, 8.23], [7.36, 7.52, 2.48], [2.98, 0.47, 1.99], [8.27, 3.26, 3.72], [0.24, 7.92, 0.17], [7.68, 1.54, 1.27], [3.16, 4.17, 0.08], [1.93, 0.83, 4.98], [6.84, 2.86, 6.43], [4.54, 0.69, 6.35], [8.77, 8.86, 4.63], [9.2, 1.28, 7.79], [0.16, 7.34, 4.76], [11.06, 2.73, 3.81], [9.13, 9.08, 9.89], [0.28, 10.72, 7.03], [7.64, 9.08, 7.46], [1.29, 6.04, 7.36]]}}, "density": {"method": "The volume that VASP's r²SCAN+rVV10 gave after the learned potential's quench.", "known_error": "It was 4% from the measured density (root mean square) in 45 oxide glasses and dense films.", "g_per_cm3": 2.15}, "thermal_conductivity": {"method": "Calculated by the harmonic theory of Allen and Feldman, in r²SCAN+rVV10 without spin, by our plane-wave PAW DFT code. That relaxed the cell's atoms again at its volume, to 0.003 eV/Å, and found its force constants by perturbation theory, at 500 eV and Γ. They were interpolated to 4×4×4 wavevectors, with the long-ranged forces of the Born charges. A mode's diffusivity sums its couplings to the others by the heat flux, and we gave that sum's delta function a Gaussian's standard deviation of 1.7 meV, which is four spacings of the lower half of the modes. The modes have Bose–Einstein statistics, and the structure is frozen at every temperature. Anharmonicity, the long free paths of sound waves, any electrons' heat and a film's interfaces are left out.", "known_error": "It usually reads low, and it failed its check on films. For about 55 bulk oxide glasses at room temperature, it gave a median 0.8 of the measured value, and 0.65 to 1.1 for eight in ten. About a quarter of those were measured as diffusivities, which we multiplied by our own heat capacities. For 19 oxide and nitride films the median was 0.8 too, but that range was 0.5 to 1.6, and it predicted the changes between one laboratory's films no better than assuming none. In–Zn and In–Ga–Zn oxides read 0.45 to 0.75, and no oxide of Hf or Zr could be checked. Other temperatures are nearly unchecked, and the cold values can be much lower still, as Si₃N₄'s was at 100 K.", "at_300_k_w_per_m_k": 0.724, "along_x_y_and_z_at_300_k_w_per_m_k": [0.821, 0.79, 0.562], "by_temperature_w_per_m_k": {"100 K": 0.37, "150 K": 0.502, "200 K": 0.597, "250 K": 0.669, "300 K": 0.724, "400 K": 0.804, "500 K": 0.858, "600 K": 0.895}}, "dielectric_response": {"method": "Perturbation theory in r²SCAN+rVV10 by our DFT code, on a shifted 2×2×2 mesh, with the ions' part from the harmonic modes at Γ. One soft mode can dominate that part in a cell.", "known_error": "These weren't themselves checked against measurements. In 356 oxide cells both constants were a median 2% above those of a method in VASP, whose static constant erred by about 25% against measured oxides. That one was 1.6 to 1.8 times too high for five of nine films with much La or Zr, and only 0.4 to 0.6 of the four highest measured constants, those of Nb₂O₅, SrTa₂O₆, LaLuO₃ and a bismuth borate.", "electronic_dielectric_constant": 2.18, "static_dielectric_constant": 3.76, "mean_born_charges_e": {"B": 2.23, "O": -1.56, "P": 3.42, "Si": 3.27}}, "run_times": ["r²SCAN+rVV10 relaxation, perturbation theory with a field and Allen–Feldman sums in our DFT code (102 atoms): 431 s on 16 vCPUs (Intel Xeon)."]}